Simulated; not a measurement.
{"formula": "Pb2InI5", "space_group": "I4/mcm", "property": "lattice thermal conductivity", "of": {"temperature_K": 600}, "method": {"name": "the phonons' Boltzmann equation with three-phonon, four-phonon and isotope scattering, and wave-like tunnelling between branches, on forces from r²SCAN+rVV10", "program": "The DFT code, phono3py 4.13 and FourPhonon 1.3, with our own scripts for the force constants", "known_error": "In our tests near 300 K, some in PBEsol, crystals that were too anharmonic for this method or had imaginary modes came out at 0.3 to 4 times the measured value."}, "notes": ["The crystal is taken as perfectly ordered, and any mixing of its elements on one kind of site, as in a solid solution, would usually lower the conductivity, and greatly if their masses differ widely.", "An element's sites are numbered in the order in which the structure lists them.", "Wavevectors q are in the reciprocal axes of the conventional cell.", "The vibrations are calculated without spin–orbit coupling, which can shift them with such heavy atoms.", "The remaining notes are on the crystal's structure and ground state.", "Without spin–orbit coupling, the gap in r²SCAN+rVV10 of a halide of Tl or Pb is typically about 10% too narrow.", "With spin–orbit coupling a gap in r²SCAN+rVV10 is usually too narrow, so it needn't be nearer the real one than the gap without."], "caution": "Some of these results are doubtful; see the notes after them.", "values": {"conductivity_W_per_m_K": null}, "structure": {"cell": {"a": 8.856, "c": 15.089}, "sites": [["Pb", "8h", 0.1605, 0.6605, 0], ["In", "4a", 0, 0, 0.25], ["I", "4c", 0, 0, 0], ["I", "16l", 0.1565, 0.6565, 0.3575]], "relaxed_in": "r²SCAN+rVV10", "starting_structure": "a calculated one from the Materials Project"}, "ground_state": {"method": "r²SCAN+rVV10", "program": "dft", "energy_above_hull_meV_per_atom": 16, "magnetic_order": "none"}, "notes_on_the_results": {"notes": ["The conductivity isn't settled, since in displacements as large as thermal motion's at 600 K the cubic forces are 35.7% of the harmonic ones, and we trust force constants of the lattice at rest only up to 30%. The fitted force constants give no imaginary phonon.", "Its phonons' widths are on average 88.1% of their frequencies, counting none as over 100%, where we trust this perturbation theory only up to 8%. Without four-phonon scattering, whose calculated rates are unsure once they are so high, the mean width would be 57.7%. The solution itself came to 0.08 W/(m K), as a mean over directions. That and the figures below may be far off, and count as no values. In our tests, crystals that were too anharmonic mostly came out at 0.4 to 0.9 times their measured conductivities, but CuI at 4 times. The force constants were fitted to the forces in 68 randomly displaced supercells, with Born charges found by perturbation theory with r²SCAN.", "By direction, the solution came to 0.09 W/(m K) in the plane of a and b, and 0.07 along c.", "The heat capacity is 1.12 MJ/(m³ K). In displacements as large as classical thermal motion's, the cubic forces are 36% of the harmonic ones. The strongest bonds set that figure, which says little of a loosely held atom. Over all the modes, most of which carry little heat, the phonons' widths are on average 88.1% of their frequencies, and would be 57.7% without four-phonon scattering. Four-phonon collisions make 57% of the scattering of those that carry the heat.", "Half of the heat is carried by phonons below 72 cm⁻¹, and nine tenths below 108, in a spectrum that reaches 122. Half is carried by free paths of over 0.04 nm, in modes that hold 12% of the heat capacity. Half is carried by phonons that are faster than 0.61 km/s, and half by those that live longer than 0.07 ps. These medians follow whichever modes still carry the heat, so more scattering can raise them.", "By frequency, 24% of the heat is carried below 40 cm⁻¹, and from there, in steps of 20 cm⁻¹, the shares are 17, 15, 21 and 24%. By branch, counted from the lowest at each wavevector, the first 6 carry 1, 1, 0, 0, 1 and 0%, and the other 42 together 97%.", "These are the 8 modes with the largest shares of the heat on this mesh of 490 wavevectors, each with its number of equivalent wavevectors, its frequency, speed and lifetime, and their joint share: branch 20 at q = (3/7, 2/7, 1/5), ×16, 47 cm⁻¹, 1.6 km/s, 0.06 ps, 1.0%; branch 38 at q = (1/7, 0, 1/5), ×8, 88 cm⁻¹, 1.8 km/s, 0.08 ps, 0.8%; branch 12 at q = (2/7, 1/7, 1/5), ×16, 30 cm⁻¹, 1.4 km/s, 0.06 ps, 0.8%; branch 10 at q = (3/7, 2/7, 2/5), ×16, 26 cm⁻¹, 1.2 km/s, 0.07 ps, 0.7%; branch 10 at q = (3/7, 2/7, 3/5), ×16, 26 cm⁻¹, 1.3 km/s, 0.05 ps, 0.7%; branch 46 at q = (4/7, 2/7, 1/5), ×16, 108 cm⁻¹, 0.84 km/s, 0.14 ps, 0.6%; branch 46 at q = (3/7, 2/7, 3/5), ×16, 106 cm⁻¹, 0.87 km/s, 0.12 ps, 0.6%; branch 38 at q = (2/7, 1/7, 4/5), ×16, 85 cm⁻¹, 0.95 km/s, 0.09 ps, 0.5%. The modes nearest Γ also stand for the longer waves that the mesh misses, so their shares, and those of the lowest frequencies, depend on the mesh. The four-phonon rates are sampled at random, so the lifetime and share of a mode that is scattered mostly that way can be far off.", "It would be 18% higher without four-phonon scattering, the same with one isotope of each element, and the same by relaxation times. Tunnelling between modes gives 95% of it, or 0.08 W/(m K), which is left out of the shares of the heat above. In grains of 100 nm, whose walls scatter every phonon, it is 0.08 W/(m K), or 100% as much. That includes 0.08 W/(m K) of tunnelling, which was calculated again with the walls' scattering added to the modes' widths. Of the heat in those grains, tunnelling aside, half is carried below 72 cm⁻¹ and nine tenths below 108, and the lowest three branches carry 2%. With tunnelling, the conductivity within such a grain is 0.09 W/(m K) along a, 0.09 along b and 0.07 along c. Tunnelling isn't calculated again for the mean values without four-phonon scattering and with one isotope of each element, but is held at 0.08 W/(m K).", "By the fitted force constants, the lowest optical mode at Γ is 10 cm⁻¹, moving the atoms mostly perpendicular to c, with 52% of its kinetic energy on In, 34% on I (26% on I2) and 14% on Pb; and the lowest mode of the waves that double the cell, at the zone-boundary point q = (0, 0, 1), is 8 cm⁻¹, moving the atoms mostly along c, with 81% of its kinetic energy on In and 19% on I (11% on I2). Under 40 cm⁻¹ the fit can be off by tens of cm⁻¹, and can hide a weak instability. A mode can be low because its atoms are heavy, so these shares needn't show which atom is held most loosely.", "At 600 K its phonons are strongly damped. Heat then also shifts their frequencies, which is left out, and can change the value by a third or more.", "In its harmonic spectrum, by frozen waves, a mode at Γ or on the zone's boundary is too soft, beside the calculation's noise, to be sure of its frequency or that it's real."]}, "run_times": {"this_property": ["Drawing of randomly displaced supercells: 1 s on 4 vCPUs (Intel Xeon).", "r²SCAN+rVV10 single point, 72 runs: from 8 s (48 atoms, 2 k-points) to 37 s (80 atoms, 4 k-points) on 16 vCPUs (AMD EPYC), summing to 22 min.", "r²SCAN DFPT permittivity and Born charges with their ground state (16 atoms, 3×3×3 k-mesh, further k-points of its own for the field's response): 44 s on 16 vCPUs (AMD EPYC).", "phono3py and FourPhonon, phonon Boltzmann transport with three-phonon scattering and randomly sampled four-phonon processes, after a fit of force constants to given forces (16 atoms, 490 three-phonon q-points): 3.4 min on 16 vCPUs (Intel Xeon).", "Together these used 7.1 vCPU-hours."]}}